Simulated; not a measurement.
{"series": "Ions by the loss of NH2 from M(NH2)3, in the gas", "what_changes": "the central atom, M", "about": "These values are gathered from the members' own records, and the series may have further members that aren't given here. A pair of members is compared in the methods that have both. The methods disagree on it if two put it in opposite orders, each by more than any stated margin, and it's otherwise too close to tell if one is within that margin. Signs are counted likewise. A percentage is null where the mean size is within the margin. Agreement between methods doesn't show that they're right.", "quantities": [{"quantity": "the threshold at 0 K of dissociative attachment, with the electron on what is lost, in eV", "methods_and_checks": ["A threshold is the least energy that an electron has to bring for the parts at rest, with no barrier or resonance calculated, and a negative one means that the step gives out energy. Single points in PySCF, in a triple-zeta basis with diffuse functions (quadruple zeta for CCSD(T)), on ωB97X-D3(BJ) structures, with a shared spin–orbit shift and, unless the value is vertical, zero-point energy. A member may never have been made. Each ion has the lowest form that any start reached. Other isomers weren't searched for, and may lie lower. Thresholds of attachment aren't checked against measurements."], "members": [{"member": "e⁻ + Sc(NH2)3 → Sc(NH2)2 + NH2⁻", "ωB97M-V": 3.72, "PBE0-D3(BJ)": 3.68, "r²SCAN-D4": 3.69, "B2GP-PLYP-D3(BJ)": 3.72, "CCSD(T)": 3.72}, {"member": "e⁻ + Y(NH2)3 → Y(NH2)2 + NH2⁻", "ωB97M-V": 3.58, "PBE0-D3(BJ)": 3.48, "r²SCAN-D4": 3.46, "B2GP-PLYP-D3(BJ)": 3.48, "CCSD(T)": 3.46}, {"member": "e⁻ + La(NH2)3 → La(NH2)2 + NH2⁻", "ωB97M-V": 3.44, "PBE0-D3(BJ)": 3.35, "r²SCAN-D4": 3.31, "B2GP-PLYP-D3(BJ)": 3.33, "CCSD(T)": 3.27}, {"member": "e⁻ + Ti(NH2)3 → Ti(NH2)2 + NH2⁻", "ωB97M-V": 3.4, "PBE0-D3(BJ)": 3.45, "r²SCAN-D4": 3.48, "B2GP-PLYP-D3(BJ)": 3.44, "CCSD(T)": 3.53}, {"member": "e⁻ + Zr(NH2)3 → Zr(NH2)2 + NH2⁻", "note": "The methods disagree on the spin of Zr(NH2)2: the triplet is lower in PBE0-D3(BJ) and r²SCAN-D4, by up to 0.05 eV. The relaxed Zr(NH2)2 is taken as the singlet in every method. In ωB97M-V, Zr(NH2)2 is a mixture of spins (⟨S²⟩ is 0.58, against 0.00 for a pure singlet), and no energy is corrected for that.", "ωB97M-V": 3.81, "PBE0-D3(BJ)": 3.9, "r²SCAN-D4": 3.87, "B2GP-PLYP-D3(BJ)": 3.91, "CCSD(T)": 3.8}, {"member": "e⁻ + Hf(NH2)3 → Hf(NH2)2 + NH2⁻", "ωB97M-V": 3.58, "PBE0-D3(BJ)": 3.85, "r²SCAN-D4": 4.13, "B2GP-PLYP-D3(BJ)": 3.66, "CCSD(T)": 3.46}, {"member": "e⁻ + V(NH2)3 → V(NH2)2 + NH2⁻", "ωB97M-V": 2.73, "PBE0-D3(BJ)": 2.81, "r²SCAN-D4": 2.88, "B2GP-PLYP-D3(BJ)": 2.77, "CCSD(T)": 2.85}, {"member": "e⁻ + Nb(NH2)3 → Nb(NH2)2 + NH2⁻", "ωB97M-V": 3.24, "PBE0-D3(BJ)": 3.27, "r²SCAN-D4": 3.23, "B2GP-PLYP-D3(BJ)": 3.28, "CCSD(T)": 3.21}, {"member": "e⁻ + Ta(NH2)3 → Ta(NH2)2 + NH2⁻", "ωB97M-V": 3.6, "PBE0-D3(BJ)": 3.68, "r²SCAN-D4": 3.62, "B2GP-PLYP-D3(BJ)": 3.68, "CCSD(T)": 3.57}, {"member": "e⁻ + Mo(NH2)3 → Mo(NH2)2 + NH2⁻", "ωB97M-V": 2.93, "PBE0-D3(BJ)": 2.98, "r²SCAN-D4": 2.92, "B2GP-PLYP-D3(BJ)": 2.97, "CCSD(T)": 2.86}, {"member": "e⁻ + W(NH2)3 → W(NH2)2 + NH2⁻", "note": "The methods disagree on the spin of W(NH2)2: the triplet is lower in ωB97M-V, by up to 0.04 eV. The relaxed W(NH2)2 is taken as the quintet in every method.", "ωB97M-V": 3.51, "PBE0-D3(BJ)": 3.54, "r²SCAN-D4": 3.5, "B2GP-PLYP-D3(BJ)": 3.55, "CCSD(T)": 3.36}, {"member": "e⁻ + Ru(NH2)3 → Ru(NH2)2 + NH2⁻", "note": "The quintet of Ru(NH2)2 lies too close to its triplet to be sure of its spin.", "ωB97M-V": 2.6, "PBE0-D3(BJ)": 2.74, "r²SCAN-D4": 2.76, "B2GP-PLYP-D3(BJ)": 2.71, "CCSD(T)": 2.61}, {"member": "e⁻ + Rh(NH2)3 → Rh(NH2)2 + NH2⁻", "ωB97M-V": 2.03, "PBE0-D3(BJ)": 2.32, "r²SCAN-D4": 2.52, "B2GP-PLYP-D3(BJ)": 2.4, "CCSD(T)": 2.26}, {"member": "e⁻ + Ir(NH2)3 → Ir(NH2)2 + NH2⁻", "note": "The spin–orbit shift, which is only rough for a transition metal's ions, is 0.33 eV for this value.", "ωB97M-V": 2.65, "PBE0-D3(BJ)": 2.89, "r²SCAN-D4": 2.88, "B2GP-PLYP-D3(BJ)": 2.84, "CCSD(T)": 2.63}, {"member": "e⁻ + B(NH2)3 → B(NH2)2 + NH2⁻", "ωB97M-V": 4.75, "PBE0-D3(BJ)": 4.65, "r²SCAN-D4": 4.48, "B2GP-PLYP-D3(BJ)": 4.64, "CCSD(T)": 4.61}, {"member": "e⁻ + Al(NH2)3 → Al(NH2)2 + NH2⁻", "ωB97M-V": 4.03, "PBE0-D3(BJ)": 3.84, "r²SCAN-D4": 3.79, "B2GP-PLYP-D3(BJ)": 3.9, "CCSD(T)": 3.88}, {"member": "e⁻ + Ga(NH2)3 → Ga(NH2)2 + NH2⁻", "ωB97M-V": 3.15, "PBE0-D3(BJ)": 3.14, "r²SCAN-D4": 3.03, "B2GP-PLYP-D3(BJ)": 3.17, "CCSD(T)": 3.16}, {"member": "e⁻ + In(NH2)3 → In(NH2)2 + NH2⁻", "ωB97M-V": 2.4, "PBE0-D3(BJ)": 2.35, "r²SCAN-D4": 2.22, "B2GP-PLYP-D3(BJ)": 2.36, "CCSD(T)": 2.37}, {"member": "e⁻ + Si(NH2)3 → Si(NH2)2 + NH2⁻", "ωB97M-V": 1.6, "PBE0-D3(BJ)": 1.94, "r²SCAN-D4": 1.97, "B2GP-PLYP-D3(BJ)": 1.76, "CCSD(T)": 1.64}, {"member": "e⁻ + Ge(NH2)3 → Ge(NH2)2 + NH2⁻", "ωB97M-V": 0.72, "PBE0-D3(BJ)": 0.96, "r²SCAN-D4": 0.96, "B2GP-PLYP-D3(BJ)": 0.79, "CCSD(T)": 0.72}, {"member": "e⁻ + Sn(NH2)3 → Sn(NH2)2 + NH2⁻", "ωB97M-V": 0.55, "PBE0-D3(BJ)": 0.72, "r²SCAN-D4": 0.74, "B2GP-PLYP-D3(BJ)": 0.51, "CCSD(T)": 0.49}, {"member": "e⁻ + P(NH2)3 → P(NH2)2 + NH2⁻", "ωB97M-V": 2.87, "PBE0-D3(BJ)": 2.84, "r²SCAN-D4": 2.72, "B2GP-PLYP-D3(BJ)": 2.78, "CCSD(T)": 2.79}, {"member": "e⁻ + As(NH2)3 → As(NH2)2 + NH2⁻", "ωB97M-V": 2.32, "PBE0-D3(BJ)": 2.36, "r²SCAN-D4": 2.27, "B2GP-PLYP-D3(BJ)": 2.31, "CCSD(T)": 2.31}, {"member": "e⁻ + Sb(NH2)3 → Sb(NH2)2 + NH2⁻", "ωB97M-V": 2.24, "PBE0-D3(BJ)": 2.28, "r²SCAN-D4": 2.2, "B2GP-PLYP-D3(BJ)": 2.24, "CCSD(T)": 2.24}, {"member": "e⁻ + Bi(NH2)3 → Bi(NH2)2 + NH2⁻", "ωB97M-V": 1.82, "PBE0-D3(BJ)": 1.89, "r²SCAN-D4": 1.82, "B2GP-PLYP-D3(BJ)": 1.82, "CCSD(T)": 1.78}], "agreement": {"margin": 0.05, "all methods": {"on_each_member's_sign": {"agree": 25, "disagree": 0}, "on_each_pair's_order": {"agree": 271, "disagree": 16, "too_close_to_tell": 13}}, "PBE0-D3(BJ) against ωB97M-V": {"on_each_member's_sign": {"agree": 25, "disagree": 0}, "on_each_pair's_order": {"agree": 280, "disagree": 4, "too_close_to_tell": 16}, "mean_difference": 0.0656, "mean_absolute_difference_as_percent_of_the_mean_size": 4.0, "mean_absolute_difference_in_changes_between_members_as_percent_of_their_mean_size": 13.7}, "r²SCAN-D4 against ωB97M-V": {"on_each_member's_sign": {"agree": 25, "disagree": 0}, "on_each_pair's_order": {"agree": 276, "disagree": 10, "too_close_to_tell": 14}, "mean_difference": 0.0472, "mean_absolute_difference_as_percent_of_the_mean_size": 5.5, "mean_absolute_difference_in_changes_between_members_as_percent_of_their_mean_size": 21.1}, "B2GP-PLYP-D3(BJ) against ωB97M-V": {"on_each_member's_sign": {"agree": 25, "disagree": 0}, "on_each_pair's_order": {"agree": 283, "disagree": 5, "too_close_to_tell": 12}, "mean_difference": 0.03, "mean_absolute_difference_as_percent_of_the_mean_size": 2.8, "mean_absolute_difference_in_changes_between_members_as_percent_of_their_mean_size": 10.6}, "CCSD(T) against ωB97M-V": {"on_each_member's_sign": {"agree": 25, "disagree": 0}, "on_each_pair's_order": {"agree": 286, "disagree": 4, "too_close_to_tell": 10}, "mean_difference": -0.0276, "mean_absolute_difference_as_percent_of_the_mean_size": 2.5, "mean_absolute_difference_in_changes_between_members_as_percent_of_their_mean_size": 9.1}}}, {"quantity": "the threshold at 0 K of dissociative ionisation, in eV", "methods_and_checks": ["A threshold is the least energy that an electron has to bring for the parts at rest, with no barrier or resonance calculated, and a negative one means that the step gives out energy. Single points in PySCF, in a triple-zeta basis with diffuse functions (quadruple zeta for CCSD(T)), on ωB97X-D3(BJ) structures, with a shared spin–orbit shift and, unless the value is vertical, zero-point energy. A member may never have been made. Each ion has the lowest form that any start reached. Other isomers weren't searched for, and may lie lower. The check that follows covers only the members that are marked as within it. On 16 measured thresholds of dissociative ionisation (of halomethanes, three hydrides and three carbonyls), ωB97M-V is off by a mean of 0.25 eV (2.1%), which passes the limit of 3% that was set beforehand, as do its trends."], "members": [{"member": "e⁻ + Sc(NH2)3 → Sc(NH2)2⁺ + NH2 + 2 e⁻", "ωB97M-V": 10.1, "PBE0-D3(BJ)": 9.96, "r²SCAN-D4": 9.85, "B2GP-PLYP-D3(BJ)": 10.17, "CCSD(T)": 10.3}, {"member": "e⁻ + Y(NH2)3 → Y(NH2)2⁺ + NH2 + 2 e⁻", "ωB97M-V": 9.66, "PBE0-D3(BJ)": 9.49, "r²SCAN-D4": 9.39, "B2GP-PLYP-D3(BJ)": 9.64, "CCSD(T)": 9.73}, {"member": "e⁻ + La(NH2)3 → La(NH2)2⁺ + NH2 + 2 e⁻", "ωB97M-V": 8.88, "PBE0-D3(BJ)": 8.75, "r²SCAN-D4": 8.64, "B2GP-PLYP-D3(BJ)": 8.87, "CCSD(T)": 8.88}, {"member": "e⁻ + Ti(NH2)3 → Ti(NH2)2⁺ + NH2 + 2 e⁻", "ωB97M-V": 10.39, "PBE0-D3(BJ)": 10.33, "r²SCAN-D4": 10.37, "B2GP-PLYP-D3(BJ)": 10.43, "CCSD(T)": 10.64}, {"member": "e⁻ + Zr(NH2)3 → Zr(NH2)2⁺ + NH2 + 2 e⁻", "ωB97M-V": 10.46, "PBE0-D3(BJ)": 10.37, "r²SCAN-D4": 10.32, "B2GP-PLYP-D3(BJ)": 10.47, "CCSD(T)": 10.57}, {"member": "e⁻ + Hf(NH2)3 → Hf(NH2)2⁺ + NH2 + 2 e⁻", "ωB97M-V": 10.61, "PBE0-D3(BJ)": 10.49, "r²SCAN-D4": 10.54, "B2GP-PLYP-D3(BJ)": 10.56, "CCSD(T)": 10.66}, {"member": "e⁻ + V(NH2)3 → V(NH2)2⁺ + NH2 + 2 e⁻", "ωB97M-V": 10.36, "PBE0-D3(BJ)": 10.25, "r²SCAN-D4": 10.14, "B2GP-PLYP-D3(BJ)": 10.29, "CCSD(T)": 10.47}, {"member": "e⁻ + Nb(NH2)3 → Nb(NH2)2⁺ + NH2 + 2 e⁻", "ωB97M-V": 10.24, "PBE0-D3(BJ)": 10.13, "r²SCAN-D4": 10.04, "B2GP-PLYP-D3(BJ)": 10.21, "CCSD(T)": 10.3}, {"member": "e⁻ + Ta(NH2)3 → Ta(NH2)2⁺ + NH2 + 2 e⁻", "note": "The singlet of Ta(NH2)2⁺ lies too close to its triplet to be sure of its spin.", "ωB97M-V": 10.76, "PBE0-D3(BJ)": 10.45, "r²SCAN-D4": 10.36, "B2GP-PLYP-D3(BJ)": 10.72, "CCSD(T)": 10.81}, {"member": "e⁻ + Mo(NH2)3 → Mo(NH2)2⁺ + NH2 + 2 e⁻", "ωB97M-V": 10.44, "PBE0-D3(BJ)": 10.34, "r²SCAN-D4": 10.24, "B2GP-PLYP-D3(BJ)": 10.41, "CCSD(T)": 10.48}, {"member": "e⁻ + W(NH2)3 → W(NH2)2⁺ + NH2 + 2 e⁻", "ωB97M-V": 10.65, "PBE0-D3(BJ)": 10.56, "r²SCAN-D4": 10.41, "B2GP-PLYP-D3(BJ)": 10.61, "CCSD(T)": 10.63}, {"member": "e⁻ + Ru(NH2)3 → Ru(NH2)2⁺ + NH2 + 2 e⁻", "ωB97M-V": 10.58, "PBE0-D3(BJ)": 10.56, "r²SCAN-D4": 10.55, "B2GP-PLYP-D3(BJ)": 10.55, "CCSD(T)": 10.57}, {"member": "e⁻ + Rh(NH2)3 → Rh(NH2)2⁺ + NH2 + 2 e⁻", "note": "The methods disagree on the spin of Rh(NH2)2⁺: the triplet is lower in r²SCAN-D4 and B2GP-PLYP-D3(BJ), by up to 0.15 eV. The relaxed Rh(NH2)2⁺ is taken as the singlet in every method. In ωB97M-V, Rh(NH2)2⁺ is a mixture of spins (⟨S²⟩ is 0.66, against 0.00 for a pure singlet), and no energy is corrected for that.", "ωB97M-V": 10.48, "PBE0-D3(BJ)": 10.48, "r²SCAN-D4": 10.56, "B2GP-PLYP-D3(BJ)": 10.99, "CCSD(T)": 10.76}, {"member": "e⁻ + Ir(NH2)3 → Ir(NH2)2⁺ + NH2 + 2 e⁻", "note": "The singlet of Ir(NH2)2⁺ lies too close to its triplet to be sure of its spin.", "ωB97M-V": 11.35, "PBE0-D3(BJ)": 11.33, "r²SCAN-D4": 11.28, "B2GP-PLYP-D3(BJ)": 11.47, "CCSD(T)": 11.44}, {"member": "e⁻ + B(NH2)3 → B(NH2)2⁺ + NH2 + 2 e⁻", "ωB97M-V": 11.07, "PBE0-D3(BJ)": 11.08, "r²SCAN-D4": 10.96, "B2GP-PLYP-D3(BJ)": 11.06, "CCSD(T)": 11.16}, {"member": "e⁻ + Al(NH2)3 → Al(NH2)2⁺ + NH2 + 2 e⁻", "ωB97M-V": 11.17, "PBE0-D3(BJ)": 11.09, "r²SCAN-D4": 11.09, "B2GP-PLYP-D3(BJ)": 11.16, "CCSD(T)": 11.25}, {"member": "e⁻ + Ga(NH2)3 → Ga(NH2)2⁺ + NH2 + 2 e⁻", "ωB97M-V": 10.4, "PBE0-D3(BJ)": 10.3, "r²SCAN-D4": 10.31, "B2GP-PLYP-D3(BJ)": 10.4, "CCSD(T)": 10.53}, {"member": "e⁻ + In(NH2)3 → In(NH2)2⁺ + NH2 + 2 e⁻", "ωB97M-V": 9.71, "PBE0-D3(BJ)": 9.55, "r²SCAN-D4": 9.53, "B2GP-PLYP-D3(BJ)": 9.66, "CCSD(T)": 9.78}, {"member": "e⁻ + Si(NH2)3 → Si(NH2)2⁺ + NH2 + 2 e⁻", "ωB97M-V": 10.55, "PBE0-D3(BJ)": 10.56, "r²SCAN-D4": 10.48, "B2GP-PLYP-D3(BJ)": 10.54, "CCSD(T)": 10.63}, {"member": "e⁻ + Ge(NH2)3 → Ge(NH2)2⁺ + NH2 + 2 e⁻", "ωB97M-V": 10.08, "PBE0-D3(BJ)": 10.04, "r²SCAN-D4": 9.98, "B2GP-PLYP-D3(BJ)": 10.08, "CCSD(T)": 10.17}, {"member": "e⁻ + Sn(NH2)3 → Sn(NH2)2⁺ + NH2 + 2 e⁻", "ωB97M-V": 9.71, "PBE0-D3(BJ)": 9.62, "r²SCAN-D4": 9.58, "B2GP-PLYP-D3(BJ)": 9.6, "CCSD(T)": 9.74}, {"member": "e⁻ + P(NH2)3 → P(NH2)2⁺ + NH2 + 2 e⁻", "ωB97M-V": 9.46, "PBE0-D3(BJ)": 9.49, "r²SCAN-D4": 9.37, "B2GP-PLYP-D3(BJ)": 9.43, "CCSD(T)": 9.53}, {"member": "e⁻ + As(NH2)3 → As(NH2)2⁺ + NH2 + 2 e⁻", "ωB97M-V": 9.31, "PBE0-D3(BJ)": 9.29, "r²SCAN-D4": 9.18, "B2GP-PLYP-D3(BJ)": 9.27, "CCSD(T)": 9.39}, {"member": "e⁻ + Sb(NH2)3 → Sb(NH2)2⁺ + NH2 + 2 e⁻", "ωB97M-V": 9.34, "PBE0-D3(BJ)": 9.26, "r²SCAN-D4": 9.18, "B2GP-PLYP-D3(BJ)": 9.26, "CCSD(T)": 9.38}, {"member": "e⁻ + Bi(NH2)3 → Bi(NH2)2⁺ + NH2 + 2 e⁻", "ωB97M-V": 9.08, "PBE0-D3(BJ)": 9.0, "r²SCAN-D4": 8.92, "B2GP-PLYP-D3(BJ)": 8.98, "CCSD(T)": 9.06}], "agreement": {"margin": 0.05, "all methods": {"on_each_member's_sign": {"agree": 25, "disagree": 0}, "on_each_pair's_order": {"agree": 257, "disagree": 19, "too_close_to_tell": 24}}, "PBE0-D3(BJ) against ωB97M-V": {"on_each_member's_sign": {"agree": 25, "disagree": 0}, "on_each_pair's_order": {"agree": 272, "disagree": 4, "too_close_to_tell": 24}, "mean_difference": -0.0828, "mean_absolute_difference_as_percent_of_the_mean_size": 0.9, "mean_absolute_difference_in_changes_between_members_as_percent_of_their_mean_size": 10.5}, "r²SCAN-D4 against ωB97M-V": {"on_each_member's_sign": {"agree": 25, "disagree": 0}, "on_each_pair's_order": {"agree": 266, "disagree": 8, "too_close_to_tell": 26}, "mean_difference": -0.143, "mean_absolute_difference_as_percent_of_the_mean_size": 1.5, "mean_absolute_difference_in_changes_between_members_as_percent_of_their_mean_size": 14.8}, "B2GP-PLYP-D3(BJ) against ωB97M-V": {"on_each_member's_sign": {"agree": 25, "disagree": 0}, "on_each_pair's_order": {"agree": 276, "disagree": 5, "too_close_to_tell": 19}, "mean_difference": -0.0004, "mean_absolute_difference_as_percent_of_the_mean_size": 0.6, "mean_absolute_difference_in_changes_between_members_as_percent_of_their_mean_size": 12.4}, "CCSD(T) against ωB97M-V": {"on_each_member's_sign": {"agree": 25, "disagree": 0}, "on_each_pair's_order": {"agree": 267, "disagree": 6, "too_close_to_tell": 27}, "mean_difference": 0.0808, "mean_absolute_difference_as_percent_of_the_mean_size": 0.8, "mean_absolute_difference_in_changes_between_members_as_percent_of_their_mean_size": 10.5}}}, {"quantity": "the threshold at 0 K of dissociative attachment, with the electron on what remains, in eV", "methods_and_checks": ["A threshold is the least energy that an electron has to bring for the parts at rest, with no barrier or resonance calculated, and a negative one means that the step gives out energy. Single points in PySCF, in a triple-zeta basis with diffuse functions (quadruple zeta for CCSD(T)), on ωB97X-D3(BJ) structures, with a shared spin–orbit shift and, unless the value is vertical, zero-point energy. A member may never have been made. Each ion has the lowest form that any start reached. Other isomers weren't searched for, and may lie lower. Thresholds of attachment aren't checked against measurements."], "members": [{"member": "e⁻ + Sc(NH2)3 → Sc(NH2)2⁻ + NH2", "ωB97M-V": 3.76, "PBE0-D3(BJ)": 3.68, "r²SCAN-D4": 3.75, "B2GP-PLYP-D3(BJ)": 3.73, "CCSD(T)": 3.62}, {"member": "e⁻ + Y(NH2)3 → Y(NH2)2⁻ + NH2", "ωB97M-V": 3.49, "PBE0-D3(BJ)": 3.35, "r²SCAN-D4": 3.41, "B2GP-PLYP-D3(BJ)": 3.38, "CCSD(T)": 3.25}, {"member": "e⁻ + La(NH2)3 → La(NH2)2⁻ + NH2", "ωB97M-V": 3.48, "PBE0-D3(BJ)": 3.33, "r²SCAN-D4": 3.38, "B2GP-PLYP-D3(BJ)": 3.34, "CCSD(T)": 3.19}, {"member": "e⁻ + Ti(NH2)3 → Ti(NH2)2⁻ + NH2", "note": "In the reference determinant of CCSD(T), Ti(NH2)2⁻ is a mixture of spins (⟨S²⟩ is 1.18, against 0.75 for a pure doublet), which makes CCSD(T) and B2GP-PLYP-D3(BJ) less sure.", "ωB97M-V": 3.65, "PBE0-D3(BJ)": 3.66, "r²SCAN-D4": 3.74, "B2GP-PLYP-D3(BJ)": 3.79, "CCSD(T)": 3.72}, {"member": "e⁻ + Zr(NH2)3 → Zr(NH2)2⁻ + NH2", "note": "In the reference determinant of B2GP-PLYP-D3(BJ), Zr(NH2)2⁻ is a mixture of spins (⟨S²⟩ is 0.95, against 0.75 for a pure doublet), which makes B2GP-PLYP-D3(BJ) less sure.", "ωB97M-V": 4.0, "PBE0-D3(BJ)": 3.99, "r²SCAN-D4": 4.0, "B2GP-PLYP-D3(BJ)": 4.05, "CCSD(T)": 3.9}, {"member": "e⁻ + Hf(NH2)3 → Hf(NH2)2⁻ + NH2", "ωB97M-V": 4.21, "PBE0-D3(BJ)": 4.18, "r²SCAN-D4": 4.24, "B2GP-PLYP-D3(BJ)": 4.22, "CCSD(T)": 4.07}, {"member": "e⁻ + V(NH2)3 → V(NH2)2⁻ + NH2", "note": "The methods disagree on the spin of V(NH2)2⁻: the triplet is lower in ωB97M-V, by up to 0.06 eV. The relaxed V(NH2)2⁻ is taken as the quintet in every method.", "ωB97M-V": 3.17, "PBE0-D3(BJ)": 3.01, "r²SCAN-D4": 3.12, "B2GP-PLYP-D3(BJ)": 3.17, "CCSD(T)": 3.27}, {"member": "e⁻ + Nb(NH2)3 → Nb(NH2)2⁻ + NH2", "note": "In the reference determinant of CCSD(T), Nb(NH2)2⁻ is a mixture of spins (⟨S²⟩ is 2.28, against 2.00 for a pure triplet), which makes CCSD(T) and B2GP-PLYP-D3(BJ) less sure.", "ωB97M-V": 3.45, "PBE0-D3(BJ)": 3.53, "r²SCAN-D4": 3.53, "B2GP-PLYP-D3(BJ)": 3.59, "CCSD(T)": 3.39}, {"member": "e⁻ + Ta(NH2)3 → Ta(NH2)2⁻ + NH2", "note": "In the reference determinant of B2GP-PLYP-D3(BJ), Ta(NH2)2⁻ is a mixture of spins (⟨S²⟩ is 2.30, against 2.00 for a pure triplet), which makes B2GP-PLYP-D3(BJ) less sure.", "ωB97M-V": 4.04, "PBE0-D3(BJ)": 3.96, "r²SCAN-D4": 3.99, "B2GP-PLYP-D3(BJ)": 4.16, "CCSD(T)": 3.96}, {"member": "e⁻ + Mo(NH2)3 → Mo(NH2)2⁻ + NH2", "note": "In the reference determinant of B2GP-PLYP-D3(BJ), Mo(NH2)2⁻ is a mixture of spins (⟨S²⟩ is 4.19, against 3.75 for a pure quartet), which makes B2GP-PLYP-D3(BJ) less sure.", "ωB97M-V": 3.06, "PBE0-D3(BJ)": 3.23, "r²SCAN-D4": 3.2, "B2GP-PLYP-D3(BJ)": 3.2, "CCSD(T)": 3.0}, {"member": "e⁻ + W(NH2)3 → W(NH2)2⁻ + NH2", "ωB97M-V": 3.35, "PBE0-D3(BJ)": 3.55, "r²SCAN-D4": 3.57, "B2GP-PLYP-D3(BJ)": 3.46, "CCSD(T)": 3.24}, {"member": "e⁻ + Ru(NH2)3 → Ru(NH2)2⁻ + NH2", "note": "Ru(NH2)2⁻ keeps 2 imaginary modes, of up to 130i cm⁻¹, which pushing the atoms that way didn't remove.", "ωB97M-V": 2.08, "PBE0-D3(BJ)": 2.27, "r²SCAN-D4": 2.27, "B2GP-PLYP-D3(BJ)": 2.18, "CCSD(T)": 2.02}, {"member": "e⁻ + Rh(NH2)3 → Rh(NH2)2⁻ + NH2", "note": "The methods disagree on the spin of Rh(NH2)2⁻: in CCSD(T) the singlet, at the neutral's structure, is 0.18 eV below the relaxed triplet that is given, in electronic energy. The methods disagree on the spin of Rh(NH2)2⁻: the singlet is lower in r²SCAN-D4, by up to 0.02 eV. The relaxed Rh(NH2)2⁻ is taken as the triplet in every method.", "ωB97M-V": 1.44, "PBE0-D3(BJ)": 1.71, "r²SCAN-D4": 1.88, "B2GP-PLYP-D3(BJ)": 1.81}, {"member": "e⁻ + Ir(NH2)3 → Ir(NH2)2⁻ + NH2", "note": "In the reference determinant of CCSD(T), Ir(NH2)2⁻ is a mixture of spins (⟨S²⟩ is 0.29, against 0.00 for a pure singlet), which makes CCSD(T) and B2GP-PLYP-D3(BJ) less sure.", "ωB97M-V": 2.24, "PBE0-D3(BJ)": 2.36, "r²SCAN-D4": 2.37, "B2GP-PLYP-D3(BJ)": 2.36, "CCSD(T)": 2.07}, {"member": "e⁻ + B(NH2)3 → B(NH2)2⁻ + NH2", "ωB97M-V": 5.37, "PBE0-D3(BJ)": 5.29, "r²SCAN-D4": 5.14, "B2GP-PLYP-D3(BJ)": 5.31, "CCSD(T)": 5.17}, {"member": "e⁻ + Al(NH2)3 → Al(NH2)2⁻ + NH2", "ωB97M-V": 3.58, "PBE0-D3(BJ)": 3.44, "r²SCAN-D4": 3.45, "B2GP-PLYP-D3(BJ)": 3.6, "CCSD(T)": 3.51}, {"member": "e⁻ + Ga(NH2)3 → Ga(NH2)2⁻ + NH2", "ωB97M-V": 2.35, "PBE0-D3(BJ)": 2.33, "r²SCAN-D4": 2.21, "B2GP-PLYP-D3(BJ)": 2.4, "CCSD(T)": 2.39}, {"member": "e⁻ + In(NH2)3 → In(NH2)2⁻ + NH2", "ωB97M-V": 1.27, "PBE0-D3(BJ)": 1.2, "r²SCAN-D4": 1.05, "B2GP-PLYP-D3(BJ)": 1.18, "CCSD(T)": 1.21}, {"member": "e⁻ + Sn(NH2)3 → Sn(NH2)2⁻ + NH2", "ωB97M-V": 1.15, "PBE0-D3(BJ)": 1.12, "r²SCAN-D4": 1.09, "B2GP-PLYP-D3(BJ)": 1.11, "CCSD(T)": 1.1}, {"member": "e⁻ + P(NH2)3 → P(NH2)2⁻ + NH2", "ωB97M-V": 3.22, "PBE0-D3(BJ)": 3.18, "r²SCAN-D4": 3.08, "B2GP-PLYP-D3(BJ)": 3.19, "CCSD(T)": 3.15}, {"member": "e⁻ + As(NH2)3 → As(NH2)2⁻ + NH2", "ωB97M-V": 2.38, "PBE0-D3(BJ)": 2.38, "r²SCAN-D4": 2.3, "B2GP-PLYP-D3(BJ)": 2.39, "CCSD(T)": 2.37}, {"member": "e⁻ + Sb(NH2)3 → Sb(NH2)2⁻ + NH2", "ωB97M-V": 1.99, "PBE0-D3(BJ)": 1.98, "r²SCAN-D4": 1.94, "B2GP-PLYP-D3(BJ)": 2.02, "CCSD(T)": 2.0}, {"member": "e⁻ + Bi(NH2)3 → Bi(NH2)2⁻ + NH2", "ωB97M-V": 1.34, "PBE0-D3(BJ)": 1.37, "r²SCAN-D4": 1.34, "B2GP-PLYP-D3(BJ)": 1.38, "CCSD(T)": 1.34}]}]}